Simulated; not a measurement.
{"formula": "NaMnScF6", "space_group": "P4_2nm", "property": "magnetic ordering temperature, exchange couplings and magnons", "method": {"name": "r²SCAN+U (U = 1.7 eV on Mn) fit to collinear orders' energies, with a classical Monte Carlo", "program": "The DFT code and UppASD 6.0.2", "known_error": "On oxides and fluorides with a U it was mostly too low, and came within a quarter of the measured ordering temperature for 7 of 9 in our first test but only 1 of 11 in a second, where it gave 0.1 to 2 times the measured one, and it was far too high for a ferromagnetic iodide."}, "notes": ["These values belong to the calculated collinear order, which may well not be the real one, and another order would have others.", "The couplings are from the energies of collinear orders, with the relaxed crystal held. 12 runs were made, in cells of up to 36 atoms. The k-meshes have 24 to 75 points.", "The model leaves out anisotropy, which can hold a collinear order against a small gain.", "The Curie–Weiss temperature is much rougher than an ordering temperature, and can have the wrong sign where couplings compete.", "A coupling's neighbours are the number of such pairs that an atom of its first site has, on average.", "With the same couplings, quantum spins S would have mean-field and Curie–Weiss temperatures (S + 1)/S times as large as these classical ones.", "With a U the couplings and magnons may still be too strong. Classical spins order too low, which can hide that in the temperature.", "The remaining notes are on the crystal's structure and ground state.", "In our tests on five chlorides and bromides, the gap in r²SCAN with a U was up to 1.5 eV too narrow. We have tested no fluoride, whose gap may be several eV too narrow.", "r²SCAN+U can choose the wrong magnetic order, or give one to a crystal that really has none."], "caution": "Some of these results are doubtful; see the notes after them.", "structure": {"cell": {"a": 4.945, "c": 9.881}, "sites": [["Na", "2a", 0, 0, 0], ["Mn", "2a", 0, 0, 0.331], ["Sc", "2a", 0, 0, 0.6663], ["F", "4c", 0.1825, 0.1825, 0.5064], ["F", "4c", 0.1992, 0.1992, 0.8148], ["F", "4c", 0.2109, 0.2109, 0.1759]], "relaxed_in": "r²SCAN+U (U = 1.7 eV on Mn)", "starting_structure": "a calculated one from the Alexandria database"}, "values": {"curie_temperature_K": null, "mean_field_temperature_K": null, "curie_weiss_temperature_K": -0.16, "model_keeps_the_order": false, "magnon_bandwidth_meV": null, "mean_spins_with_what_they_induce_μB": {"Mn": 5.0}, "chief_couplings": [{"pair": "Mn–Mn", "distance_Å": 4.94, "neighbours": 4, "J_meV": 0.0}, {"pair": "Mn–Mn", "distance_Å": 6.05, "neighbours": 4, "J_meV": 0.03}, {"pair": "Mn–Mn", "distance_Å": 6.05, "neighbours": 4, "J_meV": -0.01}, {"pair": "Mn–Mn", "distance_Å": 6.99, "neighbours": 2, "J_meV": -0.06}]}, "ground_state": {"method": "r²SCAN+U", "program": "dft", "energy_above_hull_meV_per_atom": 4, "magnetic_order": "ferromagnetic", "kind_of_order_is_decided_in_this_method": false}, "notes_on_the_results": {"notes": ["They are fitted to E = −Σ J e·e over pairs of unit vectors, so a positive J favours parallel spins. There are 4 couplings, out to 7.0 Å, which take in those of longer bonds. The fit has no separate term for one bond within that reach, at 6.99 Å, so its coupling is either missing or taken in by others. The fit misses the energies by 0.00 meV per spin, where those energies span 0.20 meV per spin. One of the orders lies 0.09 meV per spin below the calculated order.", "All of one atom's couplings add up to: Mn −0.04 meV.", "Cooled in UppASD, the model ends in a spiral or canted state, 0.09 meV per spin below this order. In that state the Mn–Mn pairs at 6.05 Å that are parallel in this order have a mean cosine of 0.00, and the Mn–Mn pairs at 6.99 Å that are parallel in this order have a mean cosine of −0.89.", "In a classical Monte Carlo (UppASD) the cooled state orders at 0.13 K, against 0.56 K in mean field. Since that state isn't the collinear order that was calculated, neither of its temperatures is given as a value.", "The remaining notes are on the crystal's structure and ground state.", "The magnetic order is undecided, since the lowest states are too close to rank with confidence.", "The gap depends on the order: in r²SCAN+U and on the same k-points, another state, with opposed spins and no net moment, has a gap that is 0.15 eV wider."]}, "run_times": {"this_property": ["r²SCAN+U single point, 6 runs (spin-polarised): from 28 s (18 atoms, 75 k-points) to 78 s (36 atoms, 32 k-points) on 4 vCPUs (Intel Xeon), summing to 5.4 min.", "r²SCAN+U single point, 6 runs (36 atoms, spin-polarised): from 8 s (36 k-points) to 42 s (32 k-points) on 16 vCPUs, summing to 2.5 min.", "UppASD, classical Heisenberg Monte Carlo temperature scan with the model's ground state (2 spins and 14 couplings per cell, supercells of some thousands of spins): 23 s on 16 vCPUs (AMD EPYC).", "Together these used 68 vCPU-minutes."]}}